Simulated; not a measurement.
{"formula": "SrMoO4", "space_group": "I4_1/a", "property": "the electronic and static permittivities, Born charges and optical vibrations at Γ", "method": {"name": "the dielectric response, starting from the crystal as relaxed in r²SCAN0", "program": "our DFT code", "run_in": "r²SCAN0", "as_run": ["Our DFT code calculated the response to a field and the vibrations at Γ by perturbation theory in r²SCAN0, for the relaxed crystal. The force constants come from a coarser k-mesh than usual, and are corrected by the change that r²SCAN shows between the two."], "by_quantity": ["birefringence: r²SCAN0, of the electrons alone, at long wavelengths; in size", "refractive index: r²SCAN0, of the electrons alone, at long wavelengths"], "in_general": "Perturbation theory gives the electronic permittivity and, except in most magnets, the Born charges. Where it can't take the ground state's functional, another stands in. Harmonic vibrations give the ions' part. Against measurements, r²SCAN's electronic permittivity was typically 5% off (HSE06's 2%), at worst 31% high or 66% low, and the top frequency 3%. Across 120 crystals, r²SCAN's static permittivity was typically 4% off below 20, and 21% above. Our DFT code gives the electrons' response and force constants. A repeat uses VASP. Our own scripts take slopes where runs give only forces or Berry phases, impose symmetry and sum rules, find the modes, and apply Gonze and Lee's formulas."}, "notes": ["Our DFT code calculated the response to a field and the vibrations at Γ by perturbation theory in r²SCAN0, for the relaxed crystal. The force constants come from a coarser k-mesh than usual, and are corrected by the change that r²SCAN shows between the two."], "values": {"electronic_permittivity": 3.22, "static_permittivity": 8.9, "refractive_index": 1.795, "birefringence": 0.001, "lowest_optical_vibration_at_Γ_in_cm⁻¹": 99, "highest_vibration_at_Γ_without_the_longitudinal_shift_in_cm⁻¹": 952, "highest_vibration_at_Γ_with_the_longitudinal_shift_in_cm⁻¹": 960}, "structure": {"origin_choice": 2, "cell": {"a": 5.389, "c": 11.919}, "sites": [["Sr", "4a", 0, 0.25, 0.125], ["Mo", "4b", 0, 0.25, 0.625], ["O", "16f", 0.137, 0.0152, 0.7061]], "relaxed_in": "r²SCAN0", "starting_structure": "a measured one from the Crystallography Open Database"}, "notes_on_the_results": {"notes": ["Electronic permittivity ε∞, with the ions held: 3.22 in the plane of a and b and 3.22 along c, with a mean of 3.22. Well below the gap and above the vibrations, the mean gives a refractive index of 1.795, and the birefringence is 0.001, with the lower index for a field along c.", "Born charges in e, as means over directions: Sr +2.83, Mo +4.51, O −1.83 (principal values −3.36, −1.15 and −1.00).", "Static permittivity, with the ions free and the cell held: 9.48 in the plane of a and b and 7.60 along c, with a mean of 8.86. Of the 5.63 that the ions add to the mean, 2.20 comes from the vibration at 136 cm⁻¹ (kinetic energy 73% O and 24% Sr), 1.02 from that at 168 cm⁻¹ (40% Sr, 39% O and 21% Mo) and 0.71 from that at 156 cm⁻¹ (63% Sr and 27% Mo). The polar vibrations' mean frequency, weighted by what each adds and taken over inverse squares, is 170 cm⁻¹.", "Optical vibrations at Γ, without the longitudinal shift, run from 99 to 952 cm⁻¹, and number 33. The lowest one's kinetic energy is 63% Mo, 23% O and 15% Sr, and the highest one's 100% O. With the field that a long polar wave brings, the highest frequency in any direction is 960 cm⁻¹, and that vibration's kinetic energy is 79% O and 21% Mo."]}, "run_times": {"this_calculation": ["Our DFT code, r²SCAN0 DFPT Γ-point phonons with their ground state (12 atoms, 32 k-points): 7.3 min on 16 vCPUs (AMD EPYC).", "Our DFT code, r²SCAN DFPT Γ-point phonons with their ground state, 2 runs (12 atoms): 31 s (32 k-points) and 69 s (75 k-points) on 16 vCPUs (Intel Xeon).", "Our DFT code, r²SCAN0 single point (12 atoms, 16 k-points): 9 s on 16 vCPUs (AMD EPYC).", "Our DFT code, r²SCAN0 DFPT permittivity and Born charges with their ground state (12 atoms, 16 k-points): 3.9 min on 16 vCPUs (Intel Xeon).", "Together these used 3.5 vCPU-hours."]}}